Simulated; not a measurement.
{"series": "Added F atoms in amorphous In–Ga–Zn oxides with In:Ga = 3:1", "what_changes": "Zn's share of the cations, and the rate of cooling where the members' names differ in it", "about": "These values are gathered from the members' own records, and the series may have further members that aren't given here. A pair of members is compared in the methods that have both. The methods disagree on it if two put it in opposite orders, each by more than any stated margin, and it's otherwise too close to tell if one is within that margin. Signs are counted likewise. A percentage is null where the mean size is within the margin. Agreement between methods doesn't show that they're right.", "quantities": [{"quantity": "the mean over sites of the barrier of the lowest hop found at charge −1 (F moves to another place), in eV", "methods_and_checks": ["Plane-wave PAW DFT in our DFT code, in periodic amorphous cells of about 72 metal atoms that a learned potential quenched and r²SCAN relaxed. r²SCAN found the structures, and the hybrids are single points there. DD-PBE0 has 1/ε∞ of exact exchange, and HISS is a double range-separated hybrid. Each site is an O that was chosen at random, apart from its cell's others. \"HSE06, relaxed\" is no single point, but has each structure converged again in HSE06. At each charge DFT relaxed starting structures about the site. Where a first round of those gave a form of the wanted sort, with an even number of electrons, a learned potential proposed more. The lowest form of that sort was taken, which needn't be the lowest in the cell. Where hops were searched, it then settled, step by step, into any lower minimum that it reaches with its charge kept, either over less than 0.2 eV or, if that minimum is no hop away, by a way no higher than its lowest hop. The film wasn't annealed about it. Only the ion F⁻ was searched, between the film's atoms or in the place of an O that it pushes out. The first starts lay within about 3.5 Å of the chosen O, and were followed wherever they relaxed to. A hop moves the defect by over 1.5 Å, or changes which anions are bonded to each other. It keeps its charge all the way, and in r²SCAN has a barrier back of at least 0.15 eV. Ways on which the charge leaves for a band weren't aimed at, and don't count. A move of under 2.5 Å counts only if the ion both loses a metal and gains one. Changing places with an O was hardly searched. A hop may only cross the void that it's in, and leaving that can take several times as much, so the lowest doesn't show how mobile it is. A hop's barrier is r²SCAN's highest saddle over the start, with no zero-point energy or correction for images. Where it has several, those within 0.1 eV of that one were tested too, and some lower ones, as where its prefactor is large. Its rate adds the waiting time over any of them that lengthens the wait by a quarter or more in some method. An untested one may still be the slowest. A rate is along that one way, and counts no time in any minimum but the start. A hop's end may fall further. A single hop may be undone, so these aren't the activation energies of diffusion. A hop is a site's lowest of its sort in r²SCAN, even where the defect would sooner ionise. A site has no value where none of that sort was converged, and may have none where its search suggests a lower one, so those that have one needn't be typical. Nor has it one in a method in which the hop is shallow, with a filled level at its start or a counted saddle over the conduction edge or within 0.3 eV of it. Of a site's hops that end with the same sort of bonds among anions, only the lowest counts, and none does where a lower way was left unjoined. Two sites that lead to one form and hop count once. The methods share their sites, so they can agree on a difference that is only the sites' scatter. At 14 sites of seven such defects in two compositions, r²SCAN's search was repeated with about twice the starts and paths. Two, of F and Cl in an O's place, found lower starts and hadn't ended. Of the others' 14 lowest barriers, eight stayed within 0.05 eV, and six fell, by 3 to 23%, so a lower hop is often missed. Converged again in cells four times as large, in r²SCAN at the lower cutoff, 13 barriers moved by 0.06 eV (root mean square; 4% of their mean), and one of them by about 20%. Another, which moves 26 atoms, didn't converge there. At the same structures, 94 r²SCAN barriers, none of them O₂'s, differed in VASP by 0.05 eV (root mean square; 4% of their mean), and the oxide ion's by 9%. Against the RPA at the same structures, 131 barriers of F, Cl, N₂ and the oxide ion differed by 8% in r²SCAN, 4% in HSE06, 5% in DD-PBE0 and 14% in HISS (root mean squares, over their mean of 1.3 eV). These defects' prefactors weren't tested, and nor was the harmonic approximation. We know of no measured barrier or rate that is surely this defect's, so these values are unchecked."], "members": [{"member": "In:Ga:Zn = 3:1:0, cooled at 10 K/ps", "note": "Over 11 of 16 sites, with a standard error of about 0.14.", "r²SCAN": 0.92, "HSE06": 0.92, "DD-PBE0": 0.93, "HISS": 0.98, "HSE06, relaxed": 0.92}, {"member": "In:Ga:Zn = 3:1:1, cooled at 10 K/ps", "note": "Over 14 of 16 sites, with a standard error of about 0.08.", "r²SCAN": 0.87, "HSE06": 0.89, "DD-PBE0": 0.9, "HISS": 0.96, "HSE06, relaxed": 0.89}, {"member": "In:Ga:Zn = 3:1:2, cooled at 10 K/ps", "note": "Over 13 of 14 sites, with a standard error of about 0.13.", "r²SCAN": 0.99, "HSE06": 0.99, "DD-PBE0": 0.99, "HISS": 1.02, "HSE06, relaxed": 0.99}], "agreement": {"margin": 0.2, "all methods": {"on_each_member's_sign": {"agree": 3, "disagree": 0}, "on_each_pair's_order": {"agree": 0, "disagree": 0, "too_close_to_tell": 3}}, "HSE06 against r²SCAN": {"on_each_member's_sign": {"agree": 3, "disagree": 0}, "on_each_pair's_order": {"agree": 0, "disagree": 0, "too_close_to_tell": 3}, "mean_difference": 0.00667, "mean_absolute_difference_as_percent_of_the_mean_size": 0.7, "mean_absolute_difference_in_changes_between_members_as_percent_of_their_mean_size": null}, "DD-PBE0 against r²SCAN": {"on_each_member's_sign": {"agree": 3, "disagree": 0}, "on_each_pair's_order": {"agree": 0, "disagree": 0, "too_close_to_tell": 3}, "mean_difference": 0.0133, "mean_absolute_difference_as_percent_of_the_mean_size": 1.4, "mean_absolute_difference_in_changes_between_members_as_percent_of_their_mean_size": null}, "HISS against r²SCAN": {"on_each_member's_sign": {"agree": 3, "disagree": 0}, "on_each_pair's_order": {"agree": 0, "disagree": 0, "too_close_to_tell": 3}, "mean_difference": 0.06, "mean_absolute_difference_as_percent_of_the_mean_size": 6.5, "mean_absolute_difference_in_changes_between_members_as_percent_of_their_mean_size": null}, "HSE06, relaxed against r²SCAN": {"on_each_member's_sign": {"agree": 3, "disagree": 0}, "on_each_pair's_order": {"agree": 0, "disagree": 0, "too_close_to_tell": 3}, "mean_difference": 0.00667, "mean_absolute_difference_as_percent_of_the_mean_size": 0.7, "mean_absolute_difference_in_changes_between_members_as_percent_of_their_mean_size": null}}}, {"quantity": "the mean over sites of log10 of the rate per second of the lowest hop found at charge −1 (F moves to another place), at 400 °C", "methods_and_checks": ["Plane-wave PAW DFT in our DFT code, in periodic amorphous cells of about 72 metal atoms that a learned potential quenched and r²SCAN relaxed. r²SCAN found the structures, and the hybrids are single points there. DD-PBE0 has 1/ε∞ of exact exchange, and HISS is a double range-separated hybrid. Each site is an O that was chosen at random, apart from its cell's others. \"HSE06, relaxed\" is no single point, but has each structure converged again in HSE06. At each charge DFT relaxed starting structures about the site. Where a first round of those gave a form of the wanted sort, with an even number of electrons, a learned potential proposed more. The lowest form of that sort was taken, which needn't be the lowest in the cell. Where hops were searched, it then settled, step by step, into any lower minimum that it reaches with its charge kept, either over less than 0.2 eV or, if that minimum is no hop away, by a way no higher than its lowest hop. The film wasn't annealed about it. Only the ion F⁻ was searched, between the film's atoms or in the place of an O that it pushes out. The first starts lay within about 3.5 Å of the chosen O, and were followed wherever they relaxed to. A hop moves the defect by over 1.5 Å, or changes which anions are bonded to each other. It keeps its charge all the way, and in r²SCAN has a barrier back of at least 0.15 eV. Ways on which the charge leaves for a band weren't aimed at, and don't count. A move of under 2.5 Å counts only if the ion both loses a metal and gains one. Changing places with an O was hardly searched. A hop may only cross the void that it's in, and leaving that can take several times as much, so the lowest doesn't show how mobile it is. A hop's barrier is r²SCAN's highest saddle over the start, with no zero-point energy or correction for images. Where it has several, those within 0.1 eV of that one were tested too, and some lower ones, as where its prefactor is large. Its rate adds the waiting time over any of them that lengthens the wait by a quarter or more in some method. An untested one may still be the slowest. A rate is along that one way, and counts no time in any minimum but the start. A hop's end may fall further. A single hop may be undone, so these aren't the activation energies of diffusion. A hop is a site's lowest of its sort in r²SCAN, even where the defect would sooner ionise. A site has no value where none of that sort was converged, and may have none where its search suggests a lower one, so those that have one needn't be typical. Nor has it one in a method in which the hop is shallow, with a filled level at its start or a counted saddle over the conduction edge or within 0.3 eV of it. Of a site's hops that end with the same sort of bonds among anions, only the lowest counts, and none does where a lower way was left unjoined. Rates are from harmonic transition-state theory with quantum modes and no thermal expansion, times Skodje and Truhlar's tunnelling factor for a parabolic barrier. A prefactor is one saddle's rate divided by exp(−barrier/kT), so it includes the zero-point energy, which the barrier leaves out. Every method's rate has r²SCAN's prefactor, in which any other mode within 15 cm⁻¹ of zero counts as 15. Two sites that lead to one form and hop count once. The methods share their sites, so they can agree on a difference that is only the sites' scatter. At 14 sites of seven such defects in two compositions, r²SCAN's search was repeated with about twice the starts and paths. Two, of F and Cl in an O's place, found lower starts and hadn't ended. Of the others' 14 lowest barriers, eight stayed within 0.05 eV, and six fell, by 3 to 23%, so a lower hop is often missed. Converged again in cells four times as large, in r²SCAN at the lower cutoff, 13 barriers moved by 0.06 eV (root mean square; 4% of their mean), and one of them by about 20%. Another, which moves 26 atoms, didn't converge there. At the same structures, 94 r²SCAN barriers, none of them O₂'s, differed in VASP by 0.05 eV (root mean square; 4% of their mean), and the oxide ion's by 9%. Against the RPA at the same structures, 131 barriers of F, Cl, N₂ and the oxide ion differed by 8% in r²SCAN, 4% in HSE06, 5% in DD-PBE0 and 14% in HISS (root mean squares, over their mean of 1.3 eV). These defects' prefactors weren't tested, and nor was the harmonic approximation. We know of no measured barrier or rate that is surely this defect's, so these values are unchecked."], "members": [{"member": "In:Ga:Zn = 3:1:0, cooled at 10 K/ps", "note": "Over 11 of 16 sites, with a standard error of about 0.98.", "r²SCAN": 5.8, "HSE06": 5.7, "DD-PBE0": 5.7, "HISS": 5.3, "HSE06, relaxed": 5.7}, {"member": "In:Ga:Zn = 3:1:1, cooled at 10 K/ps", "note": "Over 14 of 16 sites, with a standard error of about 0.56.", "r²SCAN": 6.5, "HSE06": 6.3, "DD-PBE0": 6.3, "HISS": 5.8, "HSE06, relaxed": 6.4}, {"member": "In:Ga:Zn = 3:1:2, cooled at 10 K/ps", "note": "Over 13 of 14 sites, with a standard error of about 0.95.", "r²SCAN": 5.6, "HSE06": 5.6, "DD-PBE0": 5.6, "HISS": 5.3, "HSE06, relaxed": 5.6}], "agreement": {"margin": 1.38, "all methods": {"on_each_member's_sign": {"agree": 3, "disagree": 0}, "on_each_pair's_order": {"agree": 0, "disagree": 0, "too_close_to_tell": 3}}, "HSE06 against r²SCAN": {"on_each_member's_sign": {"agree": 3, "disagree": 0}, "on_each_pair's_order": {"agree": 0, "disagree": 0, "too_close_to_tell": 3}, "mean_difference": -0.1, "mean_absolute_difference_as_percent_of_the_mean_size": 1.7, "mean_absolute_difference_in_changes_between_members_as_percent_of_their_mean_size": null}, "DD-PBE0 against r²SCAN": {"on_each_member's_sign": {"agree": 3, "disagree": 0}, "on_each_pair's_order": {"agree": 0, "disagree": 0, "too_close_to_tell": 3}, "mean_difference": -0.1, "mean_absolute_difference_as_percent_of_the_mean_size": 1.7, "mean_absolute_difference_in_changes_between_members_as_percent_of_their_mean_size": null}, "HISS against r²SCAN": {"on_each_member's_sign": {"agree": 3, "disagree": 0}, "on_each_pair's_order": {"agree": 0, "disagree": 0, "too_close_to_tell": 3}, "mean_difference": -0.5, "mean_absolute_difference_as_percent_of_the_mean_size": 8.4, "mean_absolute_difference_in_changes_between_members_as_percent_of_their_mean_size": null}, "HSE06, relaxed against r²SCAN": {"on_each_member's_sign": {"agree": 3, "disagree": 0}, "on_each_pair's_order": {"agree": 0, "disagree": 0, "too_close_to_tell": 3}, "mean_difference": -0.0667, "mean_absolute_difference_as_percent_of_the_mean_size": 1.1, "mean_absolute_difference_in_changes_between_members_as_percent_of_their_mean_size": null}}}, {"quantity": "the mean over sites of the formation energy at charge −1, in eV", "methods_and_checks": ["Plane-wave PAW DFT in our DFT code, in periodic amorphous cells of about 72 metal atoms that a learned potential quenched and r²SCAN relaxed. r²SCAN found the structures, and the hybrids are single points there. DD-PBE0 has 1/ε∞ of exact exchange, and HISS is a double range-separated hybrid. Each site is an O that was chosen at random, apart from its cell's others. \"HSE06, relaxed\" is no single point, but has each structure converged again in HSE06. At each charge DFT relaxed starting structures about the site. Where a first round of those gave a form of the wanted sort, with an even number of electrons, a learned potential proposed more. The lowest form of that sort was taken, which needn't be the lowest in the cell. Where hops were searched, it then settled, step by step, into any lower minimum that it reaches with its charge kept, either over less than 0.2 eV or, if that minimum is no hop away, by a way no higher than its lowest hop. The film wasn't annealed about it. Only the ion F⁻ was searched, between the film's atoms or in the place of an O that it pushes out. The first starts lay within about 3.5 Å of the chosen O, and were followed wherever they relaxed to. A formation energy has the Fermi level at the same method's conduction edge, counts F from ½F₂ at rest, and has Kumagai and Oba's correction for a charge's images. A site that has no such form, as one that traps nothing, has no value. Two sites that lead to one form count once. The methods share their sites, so they can agree on a difference that is only the sites' scatter. At 30 sites of ten such defects in three compositions, r²SCAN's search was repeated with up to twice the starts and other random shakes. Of their 55 forms, 51 kept their energy within 0.05 eV. The other four differed by 0.3 to 0.5 eV (20 to 35% of r²SCAN's mean gap), two each way, so a search can miss a lower form. In cells four times as large, relaxed again in r²SCAN at the lower cutoff and with no new search, 55 formation energies moved by 0.13 eV, and 39 levels by 0.12 (root mean squares; both about 9% of that gap). Those of charged added O, of two holes and of two trapped electrons moved by up to 0.5. At the same structures, 16 r²SCAN levels differed in VASP by 0.04 eV, and 47 formation energies by 0.08 (root mean squares; 3 and 6% of that gap). No energy or level of this defect in an amorphous film was compared with a measurement, so those and their trends with composition are unchecked. In crystals, the enthalpies of making ZnF₂ and GaF₃ from their metals' oxides and F₂, with O₂ given off, were compared with measured ones, at 298 K and with r²SCAN's harmonic modes. HSE06's were 2.5% off (0.05 eV for each F; a root mean square), within our bar of 0.2 eV, r²SCAN's and DD-PBE0's 3%, and HISS's 6%. HSE06's gap of amorphous InGaZnO₄ is 21% under measured ones, and DD-PBE0's and HISS's are 8 to 9% over."], "members": [{"member": "In:Ga:Zn = 3:1:0, cooled at 10 K/ps", "note": "Over 13 of 16 sites, with a standard error of about 0.06. Hops were searched at 16 sites, which lets a form settle lower.", "r²SCAN": -2.74, "HSE06": -2.65, "DD-PBE0": -2.99, "HISS": -3.34, "HSE06, relaxed": -2.68}, {"member": "In:Ga:Zn = 3:1:1, cooled at 10 K/ps", "note": "Over 15 of 16 sites, with a standard error of about 0.07. Hops were searched at 16 sites, which lets a form settle lower.", "r²SCAN": -2.9, "HSE06": -2.85, "DD-PBE0": -3.22, "HISS": -3.53, "HSE06, relaxed": -2.88}, {"member": "In:Ga:Zn = 3:1:2, cooled at 10 K/ps", "note": "Over 14 of 14 sites, with a standard error of about 0.07. Hops were searched at 13 sites, which lets a form settle lower.", "r²SCAN": -3.03, "HSE06": -2.98, "DD-PBE0": -3.35, "HISS": -3.67, "HSE06, relaxed": -3.0}], "agreement": {"margin": 0.1, "all methods": {"on_each_member's_sign": {"agree": 3, "disagree": 0}, "on_each_pair's_order": {"agree": 3, "disagree": 0}}, "HSE06 against r²SCAN": {"on_each_member's_sign": {"agree": 3, "disagree": 0}, "on_each_pair's_order": {"agree": 3, "disagree": 0}, "mean_difference": 0.0633, "mean_absolute_difference_as_percent_of_the_mean_size": 2.2, "mean_absolute_difference_in_changes_between_members_as_percent_of_their_mean_size": 13.8}, "DD-PBE0 against r²SCAN": {"on_each_member's_sign": {"agree": 3, "disagree": 0}, "on_each_pair's_order": {"agree": 3, "disagree": 0}, "mean_difference": -0.297, "mean_absolute_difference_as_percent_of_the_mean_size": 10.3, "mean_absolute_difference_in_changes_between_members_as_percent_of_their_mean_size": 24.1}, "HISS against r²SCAN": {"on_each_member's_sign": {"agree": 3, "disagree": 0}, "on_each_pair's_order": {"agree": 3, "disagree": 0}, "mean_difference": -0.623, "mean_absolute_difference_as_percent_of_the_mean_size": 21.6, "mean_absolute_difference_in_changes_between_members_as_percent_of_their_mean_size": 13.8}, "HSE06, relaxed against r²SCAN": {"on_each_member's_sign": {"agree": 3, "disagree": 0}, "on_each_pair's_order": {"agree": 3, "disagree": 0}, "mean_difference": 0.0367, "mean_absolute_difference_as_percent_of_the_mean_size": 1.3, "mean_absolute_difference_in_changes_between_members_as_percent_of_their_mean_size": 13.8}}}]}